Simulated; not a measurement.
{"formula": "Au2NbAl", "space_group": "P4/mmm", "property": "Mössbauer parameters", "of": {"nucleus": "197Au"}, "method": {"name": "r²SCAN", "program": "dft", "known_error": "Those of linear gold(I) were 11 to 38% too small, and those of square-planar gold(III) up to 1.9 mm/s off, most of all where the measured one is near zero."}, "notes": ["Spin–orbit coupling is left out, which can move the gradients at and beside Au. In our tests it moved some heavy elements' by next to nothing, and Bi's in Bi₂Se₃ by over half.", "The line was fitted to shifts from −1.47 to +2.45 mm/s, so one outside that range may be further off."], "values": {"sites": {"Au": {"isomer_shift_mm_per_s": null, "quadrupole_splitting_mm_per_s": -0.31, "Vzz_1e21_V_per_m2": -2.92, "asymmetry": 0, "Vzz_axis": "along c"}}}, "structure": {"cell": {"a": 3.008, "c": 7.368}, "sites": [["Au", "2g", 0, 0, 0.2716], ["Nb", "1c", 0.5, 0.5, 0], ["Al", "1d", 0.5, 0.5, 0.5]], "relaxed_in": "r²SCAN", "starting_structure": "a calculated one from the Alexandria database"}, "ground_state": {"method": "r²SCAN", "program": "dft", "energy_above_hull_meV_per_atom": 63, "magnetic_order": "none"}, "notes_on_the_results": {"notes": ["The parameters are for atoms at rest. Velocities are for the γ ray of 77.3 keV. The splitting has the sign of eQVzz, for the ground level's tabulated quadrupole moment Q of +547 mb (Stone, IAEA, INDC(NDS)-0833, 2021).", "At Au the isomer shift comes out as +3.68 mm/s.", "By Löwdin's projections in the DFT code, Au's d orbitals hold 9.57 electrons, and dxy + dx²−y² − (dxz + dyz)/2 − dz² is +0.03, with z along the axis of Vzz. These counts move charge from anions to cations, so they compare only between sites with like neighbours, and to about 0.03 electron. A positive imbalance makes Vzz more positive, but uneven p orbitals, which aren't counted, often outweigh it.", "The isomer shift is against a source in Pt, from the density at the nucleus by a straight line that is fitted to the measured shifts of 12 sites. It misses those by nearly a fifth of their range, so the shift isn't given as a value."]}, "run_times": {"this_property": ["r²SCAN single point with electric field gradients (4 atoms, 14,872 k-points): 72 s on 4 vCPUs (Intel Xeon).", "r²SCAN single point with electric field gradients on a coarser k-mesh as a check (4 atoms, 5,776 k-points): 39 s on 4 vCPUs (Intel Xeon).", "r²SCAN single point (4 atoms, 3,072 k-points): 17 s on 4 vCPUs (AMD EPYC).", "Together these used 8.5 vCPU-minutes."]}}